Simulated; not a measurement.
{"formula": "SrSc4S6", "space_group": "Cmcm", "property": "plasma frequency and Fermi velocity", "method": {"name": "r²SCAN", "program": "The DFT code and BoltzTraP2 26.3.1", "known_error": "In our tests on 28 metals, its plasma frequencies missed the measured ones by 13% in the median and were mostly too high, most of all in the magnets Fe and FeSn, at 1.7 and 2.6 times the measured."}, "notes": ["BoltzTraP2 interpolated the bands from 627 irreducible k-points. The sums over the Fermi surface are at 300 K, without spin–orbit coupling. The plasma frequency is Drude's, unscreened. All electrons are taken to have one mean free path λ, which isn't calculated. Correlations that make electrons heavier are left out."], "structure": {"cell": {"a": 3.758, "b": 12.26, "c": 19.324}, "sites": [["Sr", "4c", 0, 0.1578, 0.25], ["Sc", "8f", 0, 0.0948, 0.6272], ["Sc", "8f", 0, 0.3631, 0.5398], ["S", "4a", 0, 0, 0], ["S", "4c", 0, 0.8378, 0.25], ["S", "8f", 0, 0.2707, 0.0833], ["S", "8f", 0, 0.4595, 0.6559]], "relaxed_in": "r²SCAN", "starting_structure": "a calculated one from the Alexandria database"}, "values": {"plasma_frequency_eV": 2.57, "rms_fermi_velocity_1e5_m_per_s": 3.56, "resistivity_times_mean_free_path_1e-16_ohm_m2": 28.6, "lowest_plasma_frequency_eV": 0.82, "highest_plasma_frequency_eV": 3.33, "resistivity_times_mean_free_path_along_best_axis_1e-16_ohm_m2": 18.2, "resistivity_times_mean_free_path_along_worst_axis_1e-16_ohm_m2": 189}, "ground_state": {"method": "r²SCAN", "program": "dft", "energy_above_hull_meV_per_atom": 36, "magnetic_order": "none"}, "notes_on_the_results": {"notes": ["The plasma frequency is 3.33 eV along a, 2.84 along b and 0.82 along c, with a root mean square of 2.57. On their own k-mesh, these sums have 0.41 states per eV and atom at the Fermi level.", "The resistivity times λ is 18.2 × 10⁻¹⁶ Ω m² along a, 22.3 along b and 189 along c, with a harmonic mean of 28.6."]}, "run_times": {"this_property": ["r²SCAN single point with band energies, 7 runs (22 atoms, 96 k-points): from 20 s (bands at 50 k-points) to 59 s (bands at 627 k-points) on 16 vCPUs (AMD EPYC), summing to 4.7 min.", "BoltzTraP2, band interpolation and Boltzmann transport, 4 runs (22 atoms, 6 bands): from 2 s (50 irreducible k-points) to 5 s (627 irreducible k-points) on 4 vCPUs (AMD EPYC), summing to 12 s.", "Together these used 76 vCPU-minutes."]}}